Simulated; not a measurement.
{"formula": "Rb2PdSe2", "space_group": "Immm", "property": "surface energy and band edges", "of": {"face": "(0 1 1)", "termination": "Rb, with Se at 0.55 Å beneath it as cut"}, "method": {"name": "r²SCAN+rVV10 on a slab, with HSE06 for the band edges that are marked so", "program": "dft", "known_error": "In our tests on ten faces, ionisation energies were on average 0.4 eV off in HSE06 and 0.8 in r²SCAN, and up to 1.1 and 1.7 too low (MgO), and seven faces' affinities 0.3 and 0.4 eV off on average, and up to 0.9 and 1.2; the surface energy is untested."}, "notes": ["The cut breaks 16.8 Rb–Se (3.48 Å) bonds per nm², for the two new faces together.", "The slab is bare and stoichiometric. A learned potential (PET-OMat) chose its cut and starting positions, from which r²SCAN+rVV10 relaxed it, with its middle held. A reconstruction may have been missed.", "The remaining notes are on the crystal's structure and ground state.", "The gap in r²SCAN+rVV10 is typically 20 to 30% too narrow, by our tests."], "caution": "The crystal's structure or ground state is in some doubt; see the notes after the results.", "structure": {"cell": {"a": 3.786, "b": 7.589, "c": 10.032}, "sites": [["Rb", "4i", 0, 0, 0.3054], ["Pd", "2b", 0, 0.5, 0.5], ["Se", "4g", 0, 0.2147, 0]], "relaxed_in": "r²SCAN+rVV10", "starting_structure": "a calculated one from the Materials Project", "slab": {"atoms": 20, "thickness_A": 24.2, "surface_cell": {"a": 3.79, "b": 6.57, "gamma": 73.2}}}, "values": {"surface_energy_J_per_m2": 0.37, "ionisation_energy_eV": 3.31, "electron_affinity_eV": 2.19, "ionisation_energy_hse06_eV": 3.73, "electron_affinity_hse06_eV": 1.9, "gap_at_face_eV": 1.12, "tensile_surface_stress_averaged_over_directions_N_per_m": 0.4, "outer_atoms_move_out_from_slab_middle_A": {"Rb": -0.1}}, "ground_state": {"method": "r²SCAN+rVV10", "program": "dft", "energy_above_hull_meV_per_atom": 0, "magnetic_order": "none"}, "notes_on_the_results": {"notes": ["The remaining notes are on the crystal's structure and ground state.", "Learned potentials relaxed some other structures of this formula and put them higher, and DFT didn't calculate them, so one may still be lower."]}, "run_times": {"this_property": ["The learned potential PET-OMat, first guess at the structure, which DFT may not use (5 atoms): 8 s on 4 vCPUs (Intel Xeon).", "The learned potential PET-OMat, screening and relaxations of candidate slabs, 3 runs (at most 128 atoms): from 21 s (1 face) to 2.0 min (13 faces) on 16 vCPUs (AMD EPYC), summing to 2.9 min.", "r²SCAN+rVV10 relaxation in a fixed cell, 2 runs (15 atoms, 15 k-points, cell with vacuum): 32 s (4 steps) and 1.8 min (5 steps) on 4 vCPUs.", "r²SCAN+rVV10 relaxation in a fixed cell, 4 runs (cell with vacuum): from 15 s (20 atoms, 15 k-points, 2 steps) to 52 s (30 atoms, 18 k-points, 5 steps) on 16 vCPUs (Intel Xeon), summing to 1.8 min.", "r²SCAN+rVV10 single point, 9 runs: from 5 s (5 atoms, 144 k-points) to 41 s (20 atoms, 10 k-points, cell with vacuum) on 4 vCPUs, summing to 3.2 min.", "r²SCAN+rVV10 single point, 3 runs (cell with vacuum): from 15 s (20 atoms, 36 k-points) to 35 s (30 atoms, 24 k-points) on 16 vCPUs (Intel Xeon), summing to 70 s.", "r²SCAN+rVV10 single point with band energies, 3 runs (cell with vacuum): from 18 s (20 atoms, 36 k-points, bands at 32 k-points) to 49 s (30 atoms, 24 k-points, bands at 21 k-points) on 16 vCPUs (Intel Xeon), summing to 89 s.", "r²SCAN+rVV10 single point with band energies, 2 runs (5 atoms, bands at 1 k-point): 6 s (135 k-points) and 8 s (60 k-points) on 4 vCPUs (Intel Xeon).", "HSE06 single point with band energies (5 atoms, 135 k-points, bands at 6 k-points): 18 s on 16 vCPUs (Intel Xeon).", "HSE06 single point, 3 runs (cell with vacuum): from 28 s (15 atoms, 8 k-points) to 83 s (20 atoms, 10 k-points) on 16 vCPUs (Intel Xeon), summing to 2.5 min.", "Together these used 3.1 vCPU-hours.", "These runs were for 3 cuts of its faces together."]}}